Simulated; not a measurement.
{"material": "amorphous Si₆₆Zr₁₉Mg₁₅ oxynitride with 35% N", "nominal_atomic_percent": {"Mg": 5.83, "N": 21.4, "O": 39.75, "Si": 25.64, "Zr": 7.38}, "how_its_cells_were_made": "The learned potential PET-MAD-S 1.6 cooled 6 melts of about 103 atoms (starting temperature 3700 to 4200 K) at 82 to 92 K/ps, with its pressure corrected to DFT's, to 45% of their starting temperature, and then to 300 K in a few ps. VASP, in r²SCAN+rVV10 without spin, then relaxed each glass's atoms and volume at 0 K. Springs kept the hot anions from pairing. So fast a quench leaves more disorder than a real glass has, and the composition may really crystallise or unmix.", "cells": 6, "density": {"method": "The volume that VASP's r²SCAN+rVV10 gave after the learned potential's quench.", "known_error": "It was 4% from the measured density (root mean square) in 45 oxide glasses and dense films.", "g_per_cm3": 3.35}, "thermal_conductivity": {"method": "Calculated by the harmonic theory of Allen and Feldman, in r²SCAN+rVV10 without spin, by our plane-wave PAW DFT code. That relaxed each cell's atoms again at its volume, to 0.003 eV/Å, and found its force constants by perturbation theory, at 500 eV and Γ. They were interpolated to 4×4×4 wavevectors, with the long-ranged forces of the Born charges. A mode's diffusivity sums its couplings to the others by the heat flux, and we gave that sum's delta function a Gaussian's standard deviation of 1.4 meV, which is four spacings of the lower half of the modes. The modes have Bose–Einstein statistics, and the structure is frozen at every temperature. Anharmonicity, the long free paths of sound waves, any electrons' heat and a film's interfaces are left out.", "known_error": "It usually reads low, and it failed its check on films. For about 55 bulk oxide glasses at room temperature, it gave a median 0.8 of the measured value, and 0.65 to 1.1 for eight in ten. About a quarter of those were measured as diffusivities, which we multiplied by our own heat capacities. For 19 oxide and nitride films the median was 0.8 too, but that range was 0.5 to 1.6, and it predicted the changes between one laboratory's films no better than assuming none. In–Zn and In–Ga–Zn oxides read 0.45 to 0.75, and no oxide of Hf or Zr could be checked. Other temperatures are nearly unchecked, and the cold values can be much lower still, as Si₃N₄'s was at 100 K.", "numerical_tests": "In tests on three to fourteen oxide cells each, other k-points, a higher cutoff or HSE06 moved the value at 300 K by under 2%. Twice the atoms moved Al₂O₃'s by 2%, and SiO₂'s by −1 ± 8%. VASP's force constants, with our own sum, agreed within 3% in two cells.", "cautions": ["Some of these results are doubtful; see the notes after them."], "at_300_k_w_per_m_k": 0.966, "its_standard_error_over_the_cells": 0.01, "by_cell_at_300_k_w_per_m_k": {"1": 0.943, "2": 0.97, "3": 1.02, "4": 0.94, "5": 0.963, "6": 0.963}, "thermal_diffusivity_at_300_k_mm2_per_s": 0.456, "by_temperature_w_per_m_k": {"100 K": 0.441, "150 K": 0.64, "200 K": 0.783, "250 K": 0.888, "300 K": 0.966, "400 K": 1.07, "500 K": 1.14, "600 K": 1.18}, "notes_on_the_results": {"cautions": ["In cell 6, some interpolated modes away from Γ are imaginary, and are left out."]}}, "minimum_thermal_conductivity": {"method": "Cahill and Pohl's formula, for comparison, with the speeds of sound from Voigt's averages of VASP's r²SCAN+rVV10 elastic constants. For those a learned potential proposed how the ions follow a strain.", "known_error": "For about 75 oxides and nitrides, the value at 300 K was a median 1.0 times the measured one, and 0.7 to 1.6 for eight in ten. Such cells' Young's moduli average about a fifth under the measured ones, so the speeds are probably a tenth low.", "longitudinal_and_transverse_speeds_km_per_s": [6.97, 3.94], "at_300_k_w_per_m_k": 1.3, "at_high_temperature_w_per_m_k": 1.6}, "thermodynamics": {"method": "Our harmonic sums over the same r²SCAN+rVV10 modes of our DFT code, at constant volume.", "known_error": "They weren't checked against measurements. They leave out anharmonicity, expansion, the glass transition and the configurational entropy.", "heat_capacity_j_per_g_k": {"100 K": 0.21, "150 K": 0.345, "200 K": 0.46, "250 K": 0.555, "300 K": 0.632, "400 K": 0.745, "500 K": 0.817, "600 K": 0.866}, "vibrational_entropy_at_300_k_j_per_k_and_mole_of_atoms": 14.1, "zero_point_energy_mev_per_atom": 95.5}, "vibrations": {"method": "Our sums over the same harmonic r²SCAN+rVV10 modes and Allen–Feldman diffusivities of our DFT code, with the cells pooled. A participation ratio is 1 where all atoms share a mode's energy equally.", "known_error": "They weren't checked against measurements. In four cells of various glasses, VASP's wavenumbers agreed within about 5 cm⁻¹ (root mean square). So small a cell describes the lowest band poorly, and overstates a localised mode's participation ratio.", "columns": ["per cent of the modes", "their mean diffusivity in mm²/s", "per cent of the conductivity at 300 K", "their mean participation ratio at Γ", "per cent of the infrared intensity at Γ, by the Born charges of every cell"], "by_wavenumber_per_cm": {"0 to 100": [4.0, 0.995, 13.8, 0.27, 0.4], "100 to 200": [12.3, 0.635, 26.1, 0.35, 2.0], "200 to 300": [14.2, 0.491, 21.7, 0.43, 4.4], "300 to 400": [13.4, 0.414, 15.4, 0.45, 6.6], "400 to 500": [12.2, 0.351, 10.4, 0.43, 9.3], "500 to 600": [8.9, 0.296, 5.4, 0.37, 9.2], "600 to 700": [6.5, 0.218, 2.3, 0.27, 6.6], "700 to 800": [6.3, 0.189, 1.6, 0.23, 10.2], "800 to 900": [6.3, 0.187, 1.2, 0.17, 17.7], "900 to 1000": [7.0, 0.207, 1.1, 0.17, 16.2], "1000 to 1100": [5.6, 0.229, 0.8, 0.14, 11.5], "1100 to 1200": [2.7, 0.202, 0.2, 0.08, 4.4], "1200 to 1300": [0.6, 0.049, 0.0, 0.02, 1.3]}}, "dielectric_response": {"method": "Perturbation theory in r²SCAN+rVV10 by our DFT code, on a shifted 2×2×2 mesh, with the ions' part from the harmonic modes at Γ. One soft mode can dominate that part in a cell, so these are medians over every cell.", "known_error": "These weren't themselves checked against measurements. In 356 oxide cells both constants were a median 2% above those of a method in VASP, whose static constant erred by about 25% against measured oxides. That one was 1.6 to 1.8 times too high for five of nine films with much La or Zr, and only 0.4 to 0.6 of the four highest measured constants, those of Nb₂O₅, SrTa₂O₆, LaLuO₃ and a bismuth borate.", "electronic_dielectric_constant": 3.5, "static_dielectric_constant": 9.81, "mean_born_charges_e": {"Mg": 2.14, "N": -2.38, "O": -2.02, "Si": 3.33, "Zr": 4.53}}, "run_times": ["r²SCAN+rVV10 relaxation, perturbation theory with a field and Allen–Feldman sums in our DFT code, 6 runs (103 atoms): 414 to 556 s each on 16 vCPUs (AMD EPYC, Intel Xeon)."]}